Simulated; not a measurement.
{"formula": "Mg3SeO6", "space_group": "R-3", "property": "elastic stiffness", "method": {"name": "r²SCAN, from the stresses under strains of about 1% with the atoms relaxed, at 0 K", "program": "dft", "known_error": "In our tests of r²SCAN on semiconductors and insulators without moments, the bulk modulus was typically 6% from the measured one (167 crystals), and the shear modulus 4%, mostly too high (57)."}, "notes": ["The constants are the independent ones, in Voigt's notation, with x along a and y in the plane of a and b.", "The first three moduli are a polycrystal's, as Hill's means of Reuss's and Voigt's bounds, and they give the sound speeds and the Debye temperature. The hydrostatic bulk modulus is a single crystal's, in the limit of zero pressure. The minimum conductivity is Cahill's estimate of what vibrations alone would carry in the same solid fully disordered, at high temperature, and isn't the crystal's.", "An elastically stable crystal can still have unstable vibrations.", "The remaining notes are on the crystal's structure and ground state.", "The gap in r²SCAN is typically 20 to 30% too narrow, by our tests."], "structure": {"cell": {"a": 8.381, "c": 10.038}, "sites": [["Mg", "18f", 0.0419, 0.2658, 0.2085], ["Se", "3a", 0, 0, 0], ["Se", "3b", 0, 0, 0.5], ["O", "18f", 0.0279, 0.1825, 0.8913], ["O", "18f", 0.0297, 0.1934, 0.4023]], "relaxed_in": "r²SCAN", "starting_structure": "a calculated one from the Alexandria database"}, "values": {"bulk_modulus_GPa": 147, "shear_modulus_GPa": 89.2, "young_modulus_GPa": 223, "poisson_ratio": 0.25, "elastically_stable": true, "elastic_constants_GPa": {"C11": 276, "C12": 85.2, "C13": 89.0, "C33": 244, "C44": 92.9, "C14": -5.9, "C15": 23.9}, "density_g_per_cm3": 4.04, "hydrostatic_bulk_modulus_GPa": 147, "bulk_modulus_bounds_GPa": [147, 147], "shear_modulus_bounds_GPa": [86.6, 91.9], "universal_anisotropy_index": 0.31, "bulk_over_shear_modulus": 1.65, "young_moduli_along_x_y_z_GPa": [223, 223, 201], "linear_compressibilities_along_x_y_z_per_TPa": [2.14, 2.14, 2.53], "longitudinal_sound_speed_km_per_s": 8.11, "transverse_sound_speed_km_per_s": 4.7, "mean_sound_speed_km_per_s": 5.21, "debye_temperature_K": 716, "minimum_lattice_thermal_conductivity_W_per_m_K": 2.1}, "ground_state": {"method": "r²SCAN", "program": "dft", "energy_above_hull_meV_per_atom": 14, "magnetic_order": "none"}, "run_times": {"this_property": ["r²SCAN relaxation in a fixed cell for the elastic constants, 5 runs (20 atoms, 108 k-points): from 10 s (3 steps) to 26 s (4 steps) on 16 vCPUs (AMD EPYC), summing to 96 s."]}}